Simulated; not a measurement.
{"material": "amorphous Al₀.₅Si₀.₅O₁.₀₇N₀.₄₆ on GaN", "family": "amorphous insulators on GaN and silicon carbide", "design": {"channel": "GaN", "host": "Al", "guest": "Si", "share": 0.5, "nitrogen": 0.3}, "what": "one cell of amorphous Al₀.₅Si₀.₅O₁.₀₇N₀.₄₆", "formula": "Al25N23O53Si25", "method": "Quenched from the melt with the learned potential PET-MAD, which also gave the vibrations, and relaxed with its cell in r²SCAN (our DFT code). The gap with vibrations is from one snapshot, so its difference from the gap at rest is noisy. A gap is at Γ. It passes over one filled level for every 20 anions, and up to as many empty ones that are spread over fewer than ten atoms. The optical permittivity is from r²SCAN in VASP.", "check_against_measurements": {"summary": "Barriers for holes were compared with 18 photoemission values from three groups, mostly of simple oxides on GaN. A change of insulator within one group's values was 0.63 eV off, against 1.03 eV for predicting no change, but among the metal oxides alone it was hardly better than predicting no change. Barriers for electrons failed the same check (1.6 eV off, no better than no change), and oxynitrides, the interface's own dipole and the other properties are unchecked.", "properties": {"barrier for holes": {"bar": "missed, with an error in a change of 0.63 eV, where 0.5 was allowed and predicting no change gives 1.03", "least_change_taken_as_resolved": "0.65 eV"}}, "failed": {"barrier for electrons": "an error in a change of 1.63 eV, against a bar of 0.50 and 1.60 for predicting no change"}}, "known_limit": "Against 12 measured cases on GaN and SiC, ten of this method's conduction edges were within about 0.8 eV, as often high as low. MgO's was about 3 eV too low, and that of an oxide of Al and Ti 1.5 eV too high. So a change in the barrier for electrons between insulators was no better than predicting none.", "caveats": ["By our own rule, a cell is partly crystallised if its cations' strongest Bragg peak is over half a perfect crystal's. Glassy ones have 0.15 to 0.4 of it, and some lie between.", "The hybrid's gaps of these glasses can miss those of real films by about 2 eV either way. Silica's is 9.9 eV against a measured 8.9 (Afanas'ev and Stesmans, 2000), and MgO's barriers on GaN are 2.3 eV for holes and 0.1 for electrons, against a measured 1.2 and 2.8 (Supardan and colleagues, 2019)."], "quench_ps": 14.1, "partly_crystallised": false, "density_g_cm3": 2.56, "optical_permittivity_zz": 2.775, "gap_ev": {"r2scan": 3.875, "hse06": 4.884, "dielectric_dependent_pbe0": 6.661, "dielectric_dependent_pbe0_with_vibrations": 6.354}, "cations": {"Al": {"anions_around": 4.16, "median_bond_angstrom": 1.815}, "Si": {"anions_around": 4.0, "median_bond_angstrom": 1.675}}, "largest_force_left_ev_angstrom": 0.019, "structure_from_learned_potential": {"lattice_angstrom": [[11.836, 0.0, 0.0], [0.0, 11.836, 0.0], [0.0, 0.0, 11.836]], "sites_fractional": [["O", 0.4418, 0.121, 0.602], ["Si", 0.3784, 0.6608, 0.0398], ["O", 0.0025, 0.2886, 0.2125], ["Al", 0.2347, 0.9899, 0.8406], ["O", 0.2085, 0.9431, 0.0859], ["O", 0.9823, 0.4181, 0.5293], ["O", 0.4666, 0.2079, 0.8124], ["O", 0.7066, 0.1527, 0.393], ["Al", 0.7991, 0.7679, 0.9691], ["Al", 0.3514, 0.9216, 0.0511], ["O", 0.2115, 0.5877, 0.2852], ["O", 0.6464, 0.6974, 0.0193], ["N", 0.8638, 0.5072, 0.743], ["N", 0.6587, 0.3899, 0.7222], ["Si", 0.6787, 0.9877, 0.8681], ["O", 0.0307, 0.6809, 0.8027], ["Si", 0.5641, 0.5979, 0.9686], ["N", 0.9427, 0.0778, 0.636], ["Al", 0.2619, 0.4824, 0.3727], ["Al", 0.8229, 0.766, 0.465], ["Al", 0.6702, 0.7646, 0.1542], ["Si", 0.3627, 0.0385, 0.3387], ["Si", 0.5738, 0.6816, 0.4013], ["Si", 0.9455, 0.5784, 0.8364], ["Al", 0.8628, 0.4894, 0.4541], ["Al", 0.3089, 0.0582, 0.5906], ["O", 0.8471, 0.8763, 0.5616], ["Al", 0.126, 0.0516, 0.4249], ["Si", 0.4403, 0.6569, 0.7517], ["Al", 0.5601, 0.0879, 0.4989], ["O", 0.8331, 0.0437, 0.2325], ["N", 0.4328, 0.2915, 0.1836], ["O", 0.4615, 0.7259, 0.4721], ["N", 0.0242, 0.6477, 0.1574], ["Al", 0.8958, 0.5925, 0.0849], ["O", 0.343, 0.2935, 0.9695], ["O", 0.1849, 0.2249, 0.1164], ["O", 0.9998, 0.8742, 0.1565], ["O", 0.6585, 0.5219, 0.9024], ["Al", 0.5398, 0.1334, 0.7133], ["Si", 0.9231, 0.3827, 0.9697], ["O", 0.6583, 0.7567, 0.4916], ["N", 0.3988, 0.7866, 0.1077], ["O", 0.6409, 0.0543, 0.9809], ["Al", 0.8035, 0.1257, 0.6822], ["Al", 0.7119, 0.3055, 0.6111], ["Si", 0.1547, 0.5862, 0.1605], ["Si", 0.9402, 0.7569, 0.2096], ["O", 0.9057, 0.4656, 0.315], ["Si", 0.7178, 0.2956, 0.3808], ["N", 0.8976, 0.8164, 0.3335], ["O", 0.7717, 0.0612, 0.8065], ["N", 0.443, 0.6596, 0.9001], ["O", 0.0082, 0.4794, 0.9092], ["N", 0.7498, 0.3807, 0.484], ["O", 0.4048, 0.467, 0.3319], ["O", 0.5786, 0.3222, 0.3517], ["O", 0.1476, 0.4478, 0.1286], ["O", 0.2447, 0.6278, 0.0612], ["Si", 0.5173, 0.2154, 0.2699], ["O", 0.5597, 0.9965, 0.7852], ["Si", 0.3224, 0.4525, 0.6298], ["Al", 0.0971, 0.1755, 0.9863], ["Si", 0.8903, 0.3723, 0.2182], ["O", 0.0571, 0.2851, 0.6947], ["N", 0.6586, 0.1566, 0.6139], ["O", 0.3332, 0.5756, 0.6977], ["O", 0.406, 0.9134, 0.2949], ["Al", 0.9409, 0.9551, 0.2746], ["O", 0.8444, 0.2717, 0.6721], ["O", 0.1723, 0.3581, 0.3274], ["O", 0.0674, 0.0414, 0.2903], ["N", 0.5934, 0.9057, 0.1492], ["O", 0.9438, 0.8423, 0.9359], ["O", 0.2895, 0.3437, 0.7431], ["Si", 0.7439, 0.45, 0.8178], ["O", 0.4634, 0.4291, 0.8229], ["N", 0.4586, 0.4173, 0.5873], ["N", 0.4742, 0.5511, 0.0804], ["Si", 0.0474, 0.1669, 0.6135], ["Al", 0.1875, 0.2335, 0.761], ["O", 0.8085, 0.359, 0.898], ["O", 0.0728, 0.2023, 0.4799], ["Al", 0.4448, 0.4433, 0.1843], ["O", 0.1331, 0.8834, 0.8851], ["O", 0.863, 0.6331, 0.9354], ["N", 0.8208, 0.7303, 0.1276], ["N", 0.2722, 0.0309, 0.4473], ["Si", 0.745, 0.1407, 0.2529], ["Al", 0.1073, 0.3551, 0.4715], ["Al", 0.0614, 0.9149, 0.0254], ["O", 0.4322, 0.0599, 0.0722], ["Si", 0.5369, 0.4538, 0.7053], ["Al", 0.3515, 0.2026, 0.091], ["Al", 0.5118, 0.4379, 0.4392], ["Al", 0.9367, 0.3862, 0.6696], ["N", 0.8816, 0.4403, 0.0934], ["N", 0.2305, 0.4384, 0.5216], ["N", 0.4735, 0.1238, 0.3691], ["Si", 0.3956, 0.3151, 0.8482], ["Al", 0.4356, 0.9092, 0.7749], ["O", 0.0128, 0.8754, 0.7064], ["N", 0.1887, 0.133, 0.8739], ["Si", 0.4846, 0.8326, 0.2157], ["N", 0.7872, 0.2811, 0.2567], ["N", 0.4698, 0.7869, 0.6907], ["O", 0.545, 0.9414, 0.5304], ["O", 0.0454, 0.061, 0.0607], ["O", 0.3102, 0.9707, 0.7111], ["Al", 0.1574, 0.0581, 0.172], ["Si", 0.9602, 0.9396, 0.5964], ["O", 0.8525, 0.6271, 0.4875], ["O", 0.3579, 0.9241, 0.9032], ["O", 0.1829, 0.1343, 0.6443], ["Si", 0.1289, 0.3323, 0.1959], ["O", 0.7183, 0.8612, 0.8902], ["O", 0.5527, 0.5895, 0.7084], ["Si", 0.0252, 0.8164, 0.8252], ["Si", 0.5747, 0.0366, 0.0985], ["Si", 0.5313, 0.8103, 0.5586], ["O", 0.5993, 0.5503, 0.4135], ["N", 0.5708, 0.7282, 0.2688], ["O", 0.2906, 0.0949, 0.2316], ["O", 0.0536, 0.9506, 0.4988], ["O", 0.9971, 0.2725, 0.9649], ["N", 0.6171, 0.1433, 0.1872]]}, "structure_after_r2scan": {"lattice_angstrom": [[11.798, -0.059, 0.245], [-0.059, 11.745, 0.066], [0.245, 0.066, 11.926]], "sites_fractional": [["O", 0.4428, 0.1219, 0.5981], ["Si", 0.3784, 0.6639, 0.0389], ["O", 0.0045, 0.2909, 0.2159], ["Al", 0.2375, 0.9945, 0.8439], ["O", 0.2082, 0.9471, 0.086], ["O", 0.984, 0.4175, 0.5248], ["O", 0.4622, 0.2056, 0.8068], ["O", 0.6974, 0.1483, 0.3916], ["Al", 0.7974, 0.767, 0.97], ["Al", 0.3518, 0.9239, 0.0515], ["O", 0.2129, 0.5898, 0.282], ["O", 0.6485, 0.6979, 0.02], ["N", 0.8689, 0.5085, 0.7436], ["N", 0.6611, 0.3926, 0.7213], ["Si", 0.6788, 0.9866, 0.8649], ["O", 0.0363, 0.6828, 0.8063], ["Si", 0.5647, 0.6013, 0.967], ["N", 0.9415, 0.0754, 0.6307], ["Al", 0.2638, 0.4884, 0.3732], ["Al", 0.821, 0.763, 0.469], ["Al", 0.6692, 0.7636, 0.1555], ["Si", 0.3605, 0.0376, 0.3399], ["Si", 0.5718, 0.6819, 0.4002], ["Si", 0.9482, 0.5783, 0.8367], ["Al", 0.8642, 0.4873, 0.452], ["Al", 0.3097, 0.0564, 0.5907], ["O", 0.8446, 0.869, 0.5692], ["Al", 0.1255, 0.0431, 0.4267], ["Si", 0.4417, 0.657, 0.7514], ["Al", 0.5625, 0.0901, 0.4922], ["O", 0.8312, 0.0405, 0.234], ["N", 0.4352, 0.2938, 0.1836], ["O", 0.4595, 0.7249, 0.4748], ["N", 0.0222, 0.6459, 0.1582], ["Al", 0.8964, 0.592, 0.0844], ["O", 0.3459, 0.2929, 0.9717], ["O", 0.1864, 0.2254, 0.1198], ["O", 0.9985, 0.8732, 0.1584], ["O", 0.6579, 0.5254, 0.8981], ["Al", 0.5382, 0.1312, 0.7085], ["Si", 0.9193, 0.3809, 0.9686], ["O", 0.6565, 0.7573, 0.4875], ["N", 0.3992, 0.7887, 0.1074], ["O", 0.6409, 0.0542, 0.9771], ["Al", 0.8025, 0.1258, 0.6766], ["Al", 0.7126, 0.3057, 0.6107], ["Si", 0.1541, 0.5883, 0.161], ["Si", 0.9363, 0.7544, 0.2114], ["O", 0.9028, 0.4683, 0.3114], ["Si", 0.7151, 0.2934, 0.3803], ["N", 0.8933, 0.8133, 0.3353], ["O", 0.7734, 0.0626, 0.8027], ["N", 0.446, 0.663, 0.8989], ["O", 0.0086, 0.4771, 0.9063], ["N", 0.7491, 0.3774, 0.4808], ["O", 0.4079, 0.4711, 0.3325], ["O", 0.578, 0.3228, 0.3501], ["O", 0.1518, 0.4493, 0.129], ["O", 0.2428, 0.6339, 0.0586], ["Si", 0.5171, 0.2167, 0.2678], ["O", 0.5618, 0.995, 0.7841], ["Si", 0.3239, 0.4534, 0.6297], ["Al", 0.0969, 0.1788, 0.9903], ["Si", 0.8914, 0.3728, 0.218], ["O", 0.0572, 0.2854, 0.6915], ["N", 0.6605, 0.1561, 0.611], ["O", 0.3344, 0.5758, 0.6994], ["O", 0.4018, 0.9121, 0.2946], ["Al", 0.9385, 0.9533, 0.2767], ["O", 0.8445, 0.273, 0.669], ["O", 0.1758, 0.3604, 0.3281], ["O", 0.0652, 0.0379, 0.2955], ["N", 0.5945, 0.9058, 0.1493], ["O", 0.9426, 0.8435, 0.9413], ["O", 0.288, 0.3443, 0.7441], ["Si", 0.7448, 0.4507, 0.816], ["O", 0.4621, 0.4291, 0.8206], ["N", 0.4616, 0.4182, 0.5874], ["N", 0.472, 0.5536, 0.0782], ["Si", 0.049, 0.1649, 0.6132], ["Al", 0.1841, 0.2335, 0.7596], ["O", 0.8051, 0.3602, 0.8992], ["O", 0.0791, 0.1999, 0.4804], ["Al", 0.4466, 0.4466, 0.1854], ["O", 0.1335, 0.8862, 0.887], ["O", 0.864, 0.6319, 0.9366], ["N", 0.8199, 0.7278, 0.1293], ["N", 0.271, 0.026, 0.4516], ["Si", 0.743, 0.1383, 0.2513], ["Al", 0.1122, 0.3531, 0.4731], ["Al", 0.0616, 0.9178, 0.0285], ["O", 0.434, 0.0604, 0.0749], ["Si", 0.5389, 0.4551, 0.7032], ["Al", 0.3548, 0.2041, 0.0934], ["Al", 0.5125, 0.4385, 0.4378], ["Al", 0.9387, 0.3876, 0.6671], ["N", 0.8798, 0.4386, 0.0929], ["N", 0.2338, 0.4395, 0.5225], ["N", 0.4713, 0.1237, 0.3672], ["Si", 0.3931, 0.3136, 0.8466], ["Al", 0.4363, 0.9083, 0.776], ["O", 0.0081, 0.8778, 0.7132], ["N", 0.1884, 0.1368, 0.8754], ["Si", 0.4815, 0.832, 0.215], ["N", 0.7885, 0.2778, 0.2576], ["N", 0.47, 0.7881, 0.6893], ["O", 0.5459, 0.9424, 0.5245], ["O", 0.0446, 0.0635, 0.0675], ["O", 0.3133, 0.9717, 0.7139], ["Al", 0.1562, 0.0599, 0.1751], ["Si", 0.9579, 0.9341, 0.6001], ["O", 0.8504, 0.6234, 0.4916], ["O", 0.358, 0.9262, 0.9048], ["O", 0.1817, 0.1313, 0.6466], ["Si", 0.1324, 0.334, 0.1994], ["O", 0.7202, 0.86, 0.8877], ["O", 0.555, 0.5917, 0.7049], ["Si", 0.0261, 0.8188, 0.83], ["Si", 0.5762, 0.0371, 0.0974], ["Si", 0.5303, 0.811, 0.5563], ["O", 0.6027, 0.5512, 0.412], ["N", 0.5644, 0.7261, 0.2681], ["O", 0.2879, 0.0954, 0.2359], ["O", 0.0535, 0.9385, 0.5012], ["O", 0.9919, 0.2691, 0.9663], ["N", 0.6191, 0.1443, 0.1838]]}, "run_times": ["r²SCAN and HSE06 on the channel's crystal in our DFT code (4 atoms): 11 s on 16 vCPUs (Intel Xeon).", "melt, quench and vibrations of the glass with PET-MAD, 6 runs (126 atoms): 1,967 to 2,327 s each on 4 vCPUs (Intel Xeon).", "r²SCAN relaxation of the glass in our DFT code, 6 runs (126 atoms): 115 to 253 s each on 16 vCPUs (AMD EPYC, Intel Xeon).", "levels of the glass in our DFT code, once with HSE06 and twice with dielectric-dependent PBE0, 6 runs (126 atoms): 173 to 290 s each on 16 vCPUs (AMD EPYC, Intel Xeon).", "melt and quench of the insulator on the channel with PET-MAD, 10 runs (307 atoms): 826 to 2,222 s each on 16 vCPUs (AMD EPYC, Intel Xeon).", "r²SCAN relaxation of the stack in our DFT code, 10 runs (397 atoms): 378 to 1,148 s each on 16 vCPUs (Intel Xeon)."]}